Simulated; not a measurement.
{"formula": "BaLu2O4", "space_group": "Pnma", "property": "surface energy and band edges", "of": {"face": "(1 0 0)", "termination": "half a plane of Ba, with O at 0.42 Å beneath it as cut"}, "method": {"name": "r²SCAN on a slab, with HSE06 for the band edges that are marked so", "program": "dft", "known_error": "In our tests on ten faces, ionisation energies were on average 0.4 eV off in HSE06 and 0.8 in r²SCAN, and up to 1.1 and 1.7 too low (MgO), and seven faces' affinities 0.3 and 0.4 eV off on average, and up to 0.9 and 1.2; the surface energy is untested."}, "notes": ["Those differ slightly, which adds to the error of any difference between the runs, and can by itself fail a check.", "The cut leaves half of one plane on each side, and a face that ends in a whole plane can have very different values.", "The cut breaks 19.8 Ba–O (2.68 to 2.91 Å) and 5.0 Lu–O (2.26 Å) bonds per nm², for the two new faces together.", "The slab is bare and stoichiometric. A learned potential (PET-OMat) chose its cut and starting positions, from which r²SCAN relaxed it, with its middle held. A reconstruction may have been missed.", "The remaining notes are on the crystal's structure and ground state.", "The gap in r²SCAN is typically 20 to 30% too narrow, by our tests."], "caution": "The crystal's structure or ground state is in some doubt; see the notes after the results.", "structure": {"cell": {"a": 10.299, "b": 3.379, "c": 11.93}, "sites": [["Ba", "4c", 0.2463, 0.25, 0.1499], ["Lu", "4c", 0.0724, 0.25, 0.3897], ["Lu", "4c", 0.0782, 0.25, 0.8921], ["O", "4c", 0.07, 0.25, 0.5738], ["O", "4c", 0.2908, 0.25, 0.8461], ["O", "4c", 0.3866, 0.25, 0.5179], ["O", "4c", 0.4804, 0.25, 0.2825]], "relaxed_in": "r²SCAN", "starting_structure": "a calculated one from the Materials Project", "slab": {"atoms": 112, "thickness_A": 20.6, "surface_cell": {"a": 6.76, "b": 11.93, "gamma": 90.0}}}, "values": {"surface_energy_J_per_m2": 1.01, "ionisation_energy_eV": 2.98, "electron_affinity_eV": -0.56, "ionisation_energy_hse06_eV": 3.78, "electron_affinity_hse06_eV": -0.91, "tensile_surface_stress_averaged_over_directions_N_per_m": 0.9, "outer_atoms_move_out_from_slab_middle_A": {"Ba": -0.07}}, "ground_state": {"method": "r²SCAN", "program": "dft", "energy_above_hull_meV_per_atom": 0, "magnetic_order": "none"}, "notes_on_the_results": {"notes": ["Relaxing forms new Ba–O bonds of 2.48 Å in place of severed ones.", "The slab's lowest empty level lies 1.2 eV below the crystal's conduction band. It isn't counted as a state of the face, since it is bound by under 0.7 eV, if at all, and so probably spreads into the vacuum.", "The remaining notes are on the crystal's structure and ground state.", "Learned potentials relaxed some other structures of this formula and put them higher, and DFT didn't calculate them, so one may still be lower."]}, "run_times": {"this_property": ["The learned potential PET-OMat, first guess at the structure, which DFT may not use (28 atoms): 10 s on 4 vCPUs (AMD EPYC).", "The learned potential PET-OMat, screening and relaxations of candidate slabs, 4 runs: from 51 s (at most 128 atoms, 1 face) to 11 min (at most 128 atoms, 13 faces) on 16 vCPUs, summing to 18 min.", "r²SCAN relaxation in a fixed cell, 6 runs (cell with vacuum): from 24 s (28 atoms, 10 k-points, 6 steps) to 3.0 min (84 atoms, 33 k-points, 8 steps) on 16 vCPUs (AMD EPYC), summing to 8.6 min.", "r²SCAN relaxation in a fixed cell (56 atoms, 6 k-points, cell with vacuum, 6 steps): 5 s on one H100 GPU.", "r²SCAN single point, 4 runs (28 atoms): from 20 s (36 k-points) to 51 s (12 k-points, cell with vacuum) on 4 vCPUs, summing to 2.1 min.", "r²SCAN single point, 10 runs: from 14 s (56 atoms, 18 k-points) to 2.9 min (84 atoms, 64 k-points, cell with vacuum) on 16 vCPUs (AMD EPYC), summing to 11 min.", "r²SCAN single point with band energies, 3 runs (cell with vacuum): from 81 s (56 atoms, 12 k-points, bands at 23 k-points) to 4.2 min (84 atoms, 64 k-points, bands at 23 k-points) on 16 vCPUs (AMD EPYC), summing to 9.2 min.", "r²SCAN single point with band energies, 2 runs (28 atoms, bands at 1 k-point): 16 s (12 k-points) and 20 s (24 k-points) on 4 vCPUs (AMD EPYC).", "HSE06 single point (28 atoms, 12 k-points): 16 s on 16 vCPUs (AMD EPYC 9R45).", "HSE06 single point, 2 runs (cell with vacuum): 7.8 min (28 atoms, 8 k-points) and 59 min (56 atoms, 4 k-points) on 16 vCPUs (AMD EPYC).", "HSE06 single point, unfinished (56 atoms, 12 k-points, cell with vacuum): 20 h on 16 vCPUs (AMD EPYC).", "Together these used 351 vCPU-hours and 5 s of an H100.", "These runs were for 4 cuts of its faces together."]}}